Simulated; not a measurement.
{"formula": "ScHfSnC", "space_group": "P6_3mc", "property": "Bader charges", "method": {"name": "r²SCAN, with Bader's analysis of the density", "program": "our DFT code", "known_error": "In our tests on over 100 crystals, our DFT code's and VASP's mean charges of an element differed by 0.01 e in the median, and by about 0.3 e at most, in perchlorates, where our DFT code's match a calculation with all the electrons."}, "notes": ["A Bader charge is not an oxidation state: in a salt it's usually smaller, and in an alloy it also counts how the atoms share the space.", "Our own script averages the atoms' charges, and gives any maximum of the density on a bond between two like atoms of a non-metal or metalloid to those atoms.", "Electrons between the atoms, as in an electride, count as an atom's unless the density has a maximum there.", "The values leave out spin–orbit coupling."], "values": {"mean_charges_e": {"Sc": 1.59, "Hf": 1.7, "Sn": -1.03, "C": -2.27}, "mean_basin_volumes_Å3": {"Sc": 10.9, "Hf": 13.8, "Sn": 30.1, "C": 16.1}}, "structure": {"cell": {"a": 3.352, "c": 14.567}, "sites": [["Sc", "2b", "1/3", "2/3", 0], ["Hf", "2b", "1/3", "2/3", 0.3332], ["Sn", "2b", "1/3", "2/3", 0.6683], ["C", "2a", 0, 0, 0.4133]], "relaxed_in": "r²SCAN", "starting_structure": "a calculated one from the Open Quantum Materials Database"}, "ground_state": {"method": "r²SCAN", "program": "our DFT code", "energy_above_hull_meV_per_atom": 46, "magnetic_order": "none"}, "repeats": [{"of": "Bader's analysis", "report": ["The program critic2 divided VASP's r²SCAN density of our DFT code's structure among the atoms by Bader's method.", "Bader charges, in e, as each element's mean: Sc +1.57, Hf +1.64, Sn −1.01 and C −2.20."]}], "run_times": {"this_property": ["Our DFT code, r²SCAN single point with Bader charges (8 atoms, 900 k-points): 20 s on 4 vCPUs (AMD EPYC)."]}}